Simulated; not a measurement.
{"formula": "Y2Si2O7", "space_group": "P2_1/c", "property": "barrier to an ion's migration", "of": {"ion": "Y", "charge": 3, "mechanism": "vacancy", "path": "the easiest that leads in all three directions"}, "method": {"name": "r²SCAN in a supercell, on paths from nudged elastic bands in the learned potential PET-MAD", "program": "The DFT code, with UPET 0.3.1 and ASE 3.30 for the paths"}, "notes": ["The barrier is the least energy, above the lowest form of one isolated vacancy, at which the hops that were found join into one network in three directions. The energy to make the vacancy, its binding to other defects, and zero-point motion are left out.", "The supercell has 88 atoms and repeats every 10.4 Å, with the crystal's lattice held. The vacancy is made by removing Y³⁺, against a uniform background charge, so no polaron goes with it. A real vacancy may take a lower charge than that.", "The potential's own figures come from structures that the learned potential PET-MAD relaxed and DFT didn't. The potential was trained on r²SCAN, and has no notion of charge.", "The search follows a limited number of forms and hops, and can miss a lower path.", "Fixed settings of the search for hops, unless a run says otherwise: BFGS relaxes the defect's forms to 0.015 eV/Å or for 150 steps, whichever comes first. Each hop is first relaxed halfway along, in up to 5 of the roomiest ways past the atoms in between. Only hops that may bear on a barrier, and a few more, get a band, by one of those ways. Another way gets one only if its middle lies below that band's top, so a lower way can be missed. A band starts with 5 to 9 images between its ends, and has springs of 1 eV/Å² and the improved tangent. FIRE moves it to 0.3 eV/Å or for 25 steps, and then, with its top image climbing and looser limits for the others, to 0.04 eV/Å or for 80 steps. A band that passes a resting place is split there. A top image that hasn't settled is then moved on its own, by BFGS. A hop is given up if its ends relax to other places, if over 0.12 eV/Å is left on its top image, or if an atom jumps over 2.2 Å between images. In a larger cell BFGS relaxes each form and saddle to 0.01 eV/Å or for 110 steps, with a saddle kept from moving along its unstable mode, or along its band if none is found. It counts as lost there if its fastest atom's distance to one of its 4 nearest neighbours changes by over 0.3 Å. Any band still running 120 minutes into the search is stopped, and so is any relaxation at 180 minutes.", "Fixed settings of the denser bands in PET-MAD: up to 12 hops that still have no saddle, and may decide the easiest path or the barrier that was asked for, get such bands from two starts, and keep the lower. Those have 7 to 35 images between their ends, whatever number the run has set, and springs of 5 eV/Å². FIRE moves them whole for up to 250 steps, and only then do their top images climb, by BFGS. They are given up 220 minutes into the search, and in this potential the search's other two limits on time are 180 minutes longer than usual.", "Fixed settings of DFT's correction of a hop: it takes up to 10 quasi-Newton steps, which start from the potential's force constants and move no atom over 0.2 Å. They end once the next is predicted to change the energy by under 0.02 eV, or 0.06 after the last that is allowed, and that change is added. A saddle whose first forces reach 0.15 eV/Å (rms) is also tested by a step off it, if any step is left.", "The remaining notes are on the crystal's structure and ground state.", "The gap in r²SCAN is typically 20 to 30% too narrow, by our tests."], "caution": "Some of these results are doubtful; see the notes after them.", "structure": {"cell": {"a": 4.701, "b": 10.852, "c": 5.595, "beta": 96.09}, "sites": [["Y", "4e", 0.388, 0.1507, 0.5927], ["Si", "4e", 0.1405, 0.6118, 0.3566], ["O", "2a", 0, 0, 0], ["O", "4e", 0.1178, 0.2019, 0.2512], ["O", "4e", 0.2946, 0.5513, 0.135], ["O", "4e", 0.3771, 0.6823, 0.5399]], "relaxed_in": "r²SCAN", "starting_structure": "a calculated one from the Materials Project"}, "values": {"barrier_in_all_three_directions_eV": 2.34, "hops_calculated_in_DFT": [{"between": "two Y sites", "length_Å": 3.62, "saddle_above_the_lowest_form_eV": 2.01}, {"between": "two Y sites", "length_Å": 3.53, "direction": "in the bc plane", "saddle_above_the_lowest_form_eV": 2.34}], "neighbours_of_the_moving_ion": {"at_the_limiting_saddle": "3 O at 2.03 to 2.24 Å, 1 more O at 2.43 Å and 2 Si at 2.83 to 3.11 Å", "nearest_other_atom_there": "O at 3.07 Å", "nearest_O_there_had_they_not_moved": "1.36 to 2.10 Å", "nearest_O_when_it_is_on_its_lattice_site": "6 at 2.25 to 2.33 Å"}, "by_the_learned_potential_alone": {"barrier_in_all_three_directions_without_size_correction_eV": 2.38, "energies_along_the_limiting_hop_without_size_correction_eV": [0.02, 0.27, 0.96, 1.93, 2.38, 0.91, 0.03], "limiting_hop_bows_by_Å": 0.5}}, "ground_state": {"method": "r²SCAN", "program": "dft", "energy_above_hull_meV_per_atom": 0, "magnetic_order": "none"}, "notes_on_the_results": {"notes": ["The path also needs 1 other kind of hop, with a lower saddle, which this calculation left to the potential.", "The barrier isn't corrected for the strain between the defect and its periodic copies, which is often worth 0.1 eV. The potential's correction, from a cell of 264 atoms (14.4 Å), wasn't applied, since not every form and saddle could be followed into that cell. By a sum over point charges, the charge's interaction with its copies makes the barrier too high by about 1.2 eV divided by the static permittivity, which wasn't calculated.", "On the potential's vacancy and saddle, r²SCAN found forces of 0.54 eV/Å (rms). Relaxing them in r²SCAN moved atoms by up to 0.24 Å. That took 3 steps for the vacancy and 2 steps for the saddle.", "Of 9 candidate hops, the potential has a finished band for 3. The search dropped 2 of the 9 beforehand, for lying over about 5 eV halfway or for sliding to another resting place. With no correction for the cell's size, it has the limiting hop's top at 2.38 eV. The lowest hop that this calculation left to the potential is one of 4.70 Å along a, with its top at 1.67 eV. Those with no finished band include one of 6.11 Å, whose roughly relaxed middle lies at 3.81 eV.", "The easiest path, which crosses the crystal along a, takes 1.64 eV with a size correction, by a calculation that rests partly on structures which only the potential relaxed.", "In the supercell the potential has 1.67 eV for the saddle that limits its own easiest path, and on the same structures, with no atom moved, a second potential, PET-OMat, has 1.58 eV."]}, "run_times": {"this_property": ["The learned potential PET-MAD, relaxations and nudged elastic bands for a vacancy's hops, then single points of the smaller cell in PET-OMat (87 atoms, at least 3 paths, minima and saddles relaxed again with 263 atoms): 13 min on 16 vCPUs (AMD EPYC).", "The learned potential PET-MAD, finite-difference Hessian to precondition DFT's steps, 3 runs (87 atoms): 2.4 min each on 4 vCPUs (AMD EPYC), summing to 7.1 min.", "r²SCAN single point, 12 runs (87 atoms, 1 k-point, charged cell): 17 to 25 s each on 4 vCPUs (AMD EPYC), summing to 4.3 min.", "Together these used 4.2 vCPU-hours."]}}